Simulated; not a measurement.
{"formula": "BaCa4Zn", "space_group": "P4/mmm", "property": "magnetic moments under pressure", "method": {"name": "r²SCAN, from cells of slightly less and more volume with the shape and atoms relaxed, at 0 K", "program": "dft", "known_error": "In our tests of r²SCAN on three strongly magnetic metals, the net moment's fall with pressure was within 12% of the measured one in two of them, but three times too small in YFe₂, and in 29 crystals whose d ln m/d ln V was 1 or more, another meta-GGA found no magnetic order in half, and typically differed by a factor of two in the rest."}, "notes": ["The remaining notes are on the crystal's structure and ground state.", "r²SCAN can give a metal moments that are too large, or that the real one lacks, and can choose the wrong order."], "caution": "The crystal's structure or ground state is in some doubt; see the notes after the results.", "structure": {"cell": {"a": 3.839, "c": 16.089}, "sites": [["Ba", "1a", 0, 0, 0], ["Ca", "2g", 0, 0, 0.3922], ["Ca", "2h", 0.5, 0.5, 0.2085], ["Zn", "1d", 0.5, 0.5, 0.5]], "relaxed_in": "r²SCAN", "starting_structure": "a calculated one from the Alexandria database"}, "values": {"log_moment_slope_with_log_volume": -0.07, "hydrostatic_bulk_modulus_GPa": 18.2}, "ground_state": {"method": "r²SCAN", "program": "dft", "energy_above_hull_meV_per_atom": 34, "magnetic_order": "ferromagnetic", "kind_of_order_is_decided_in_this_method": false}, "notes_on_the_results": {"notes": ["With 2% less and more volume (steps of 0.02 in ln V), and the shape and atoms relaxed, in the same magnetic order, the pressure changes by +0.38 and −0.35 GPa, which is a bulk modulus of 18.2 GPa. Each 1% of volume changes a by 0.35% and c by 0.30%.", "The integral of the spin density's size, which is 0.33 μB per atom, changes by +0.14% when squeezed and by −0.15% when stretched, so d ln m/d ln V is −0.07. The net moment changes by −0.033 and +0.031 μB per formula unit.", "The remaining notes are on the crystal's structure and ground state.", "The magnetic order is undecided, since no order with opposed spins was tried."]}, "run_times": {"this_property": ["r²SCAN relaxation in a fixed cell, 5 runs (6 atoms, 507 k-points, spin-polarised): from 18 s (1 step) to 42 s (3 steps) on 16 vCPUs, summing to 2.2 min."]}}